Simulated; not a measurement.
{"formula": "La12Ni6Ge", "space_group": "Im-3", "property": "plasma frequency and Fermi velocity", "method": {"name": "r²SCAN", "program": "The DFT code and BoltzTraP2 26.3.1", "known_error": "In our tests on 28 metals, its plasma frequencies missed the measured ones by 13% in the median and were mostly too high, most of all in the magnets Fe and FeSn, at 1.7 and 2.6 times the measured."}, "notes": ["BoltzTraP2 interpolated the bands from 1269 irreducible k-points. The sums over the Fermi surface are at 300 K, without spin–orbit coupling. The plasma frequency is Drude's, unscreened. All electrons are taken to have one mean free path λ, which isn't calculated. Correlations that make electrons heavier are left out."], "values": {"plasma_frequency_eV": 2.01, "rms_fermi_velocity_1e5_m_per_s": 2.0, "resistivity_times_mean_free_path_1e-16_ohm_m2": 26.8}, "structure": {"cell": {"a": 10.149}, "sites": [["La", "24g", 0, 0.1793, 0.3093], ["Ni", "12e", 0.1265, 0, 0.5], ["Ge", "2a", 0, 0, 0]], "relaxed_in": "r²SCAN", "starting_structure": "a calculated one from the Alexandria database"}, "ground_state": {"method": "r²SCAN", "program": "dft", "energy_above_hull_meV_per_atom": 26, "magnetic_order": "none"}, "notes_on_the_results": {"notes": ["On their own k-mesh, these sums have 1.06 states per eV and atom at the Fermi level."]}, "run_times": {"this_property": ["r²SCAN single point with band energies, 12 runs (19 atoms, 5×5×5 k-mesh): from 12 s (bands at 18 k-points) to 1.8 min (bands at 320 k-points) on 16 vCPUs, summing to 13 min.", "BoltzTraP2, band interpolation and Boltzmann transport, 6 runs (19 atoms, 13 bands): from 2 s (18 irreducible k-points) to 23 s (1,269 irreducible k-points) on 4 vCPUs (AMD EPYC), summing to 42 s.", "Together these used 3.5 vCPU-hours."]}}